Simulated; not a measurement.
{"property": "binding energies and charge levels of a defect pair", "host": "rutile GeO₂", "formula": "GeO2", "space_group": "P4_2/mnm", "defect": "Si on a site of Ge next to a vacancy of O", "symbol": "Si_Ge–v_O", "method": "The defects' values and the gaps are calculated by DFT, and not measured. The main ones are the hybrid HSE06's, with PBE0's and r²SCAN's beside them where those were obtained. The program is the DFT code, a plane-wave PAW code, at 420 eV, with one mean-value k-point in each supercell. In every functional the cell is held at r²SCAN's lattice, and the host's sites and the distances between them are r²SCAN's. At each charge r²SCAN relaxed many starts in the small cell (sites, bonds made or broken, spins and random moves), and the best of those in the main cell. HSE06 then relaxed the best few at the charges that might be stable, with further starts where a carrier might settle on one atom. PBE0, whose gap is wider, relaxed HSE06's lowest states again. Charged cells have Kumagai and Oba's correction (Phys. Rev. B 89, 195205), by our own code, with the static permittivity. Band edges are the perfect crystal's in the same functional, a hybrid's from a coarse mesh plus r²SCAN's change to a fine one, and they aren't shifted to the measured gap. As a check of the size, r²SCAN's lowest structures were relaxed again in the large cell. There is no spin–orbit coupling, dispersion term or vibrational energy. Each run's spin is collinear and fixed. Open shells with no net spin were tried only on dangling bonds in a covalent crystal, or where some moments had turned over by themselves. Holes on separate anions were mostly tried only with parallel spins, so their net spin is undecided.", "known_error": "Against 60 measured levels of pairs, most of them in Si and none a deep one in an oxide, this method's HSE06 missed by 0.09 eV on average and by at most 0.42, so close levels or spins may be in the wrong order, and 14 of the 60 came out metastable or at or beyond a band's edge. Against 18 measured binding energies HSE06 missed by 0.21 eV on average and by at most 0.74, nearly always binding too strongly. Other functionals' values weren't checked against measurements. Levels in wide-gap oxides and nitrides are probably less sure, since they move with the share of exact exchange. The large cell moved about 95% of r²SCAN's levels and bindings by 0.09 eV or less, though it tends to move a layered host's further. Searching 61 defects again, with three times the random moves, found a lower state in HSE06 for 5 of them, by 0.2 to 0.5 eV, and at 7 of 183 stable charges.", "definitions": "The two parts are nearest neighbours of their kinds of site, and an interstitial lies beside its partner or on an atom beside it. A binding energy is the separate parts' energy less the pair's, so it's positive where they attract. At a fixed charge the parts share it in the cheapest way that their counted states allow, which may leave a hole (h⁺) or an electron (e⁻) to the crystal. At a given Fermi level each has its own stable charge, and electrons come and go at that level. A neutral defect is the lowest of its neutral state and its charged ones with their carriers given to the crystal, at the band's edge or self-trapped. Each charge has the lowest sites, shape and spin that were found for it, so a level may join states on unlike sites. Levels are thermodynamic. Stable charges, structures and unlabelled values are HSE06's. A level at or just beyond an edge is of a localised state, and may lie inside the real gap, above all where HSE06's is too narrow. Another functional's values are for the same charges, from its own valence band, and may lie outside its own gap. They're left out where no such state was obtained in it, or its lowest isn't counted. A state isn't counted if a carrier has over 30% of its weight spread on the far half of the atoms, so shallow, hydrogen-like levels are missing, and such a donor or acceptor shows as charged across the gap. Nor is one in which the host breaks down at an extreme charge, by joining its anions with more holes than the parts bring or by further atoms leaving their sites, though most that have a milder charge's shape do count, as do most pairs with v_O at +2. Such states weren't searched in full. A state's energy is its cell's less the perfect cell's, with its electrons exchanged at the valence band's top and no reservoir for its atoms. Its nearest atoms are in Å from its middle. An atom's moment is the spin in its share of the cell, which can be a neighbour's dangling bond's. A small v is a vacancy.", "notes_with_values_in_HSE06_unless_they_name_another_method": [], "band_gap_eV": {"HSE06": 3.74, "PBE0": 4.47, "r2SCAN": 2.52}, "binding_energies": {"at_fixed_charge": [{"reaction": "Si_Ge(0) + v_O(+2) → Si_Ge–v_O(+2)", "binding_eV": {"HSE06": 0.25, "PBE0": 0.25, "r2SCAN": 0.25, "r2SCAN_in_the_large_cell": 0.25}}, {"reaction": "Si_Ge(0) + v_O(0) → Si_Ge–v_O(0)", "binding_eV": {"HSE06": 0.12, "PBE0": 0.12, "r2SCAN": 0.11, "r2SCAN_in_the_large_cell": 0.1}}], "by_fermi_level_in_HSE06": [{"fermi_level": "the valence band's top", "reaction": "Si_Ge(0) + v_O(+2) → Si_Ge–v_O(+2)", "binding_eV": {"HSE06": 0.25}}, {"fermi_level": "mid-gap", "reaction": "Si_Ge(0) + v_O(+2) → Si_Ge–v_O(+2)", "binding_eV": {"HSE06": 0.25}}, {"fermi_level": "the conduction band's bottom", "reaction": "Si_Ge(0) + v_O(0) → Si_Ge–v_O(0)", "binding_eV": {"HSE06": 0.12}}], "between_neutral_defects_in_HSE06": {"binding_eV": {"HSE06": 0.12}, "with_their_carriers_in_the_crystal": []}, "further_apart_in_r2SCAN": {"charge": 2, "about": "Some pairings beyond nearest neighbours, on the nearest pair's kinds of site, each relaxed once at its spin, with no search. A negative energy means that it's bound more strongly.", "pairings": [{"sites_apart_Å": 3.35, "energy_above_the_nearest_pair_eV": {"r2SCAN": 0.22}}, {"sites_apart_Å": 3.45, "energy_above_the_nearest_pair_eV": {"r2SCAN": 0.33}}, {"sites_apart_Å": 3.93, "energy_above_the_nearest_pair_eV": {"r2SCAN": 0.2}}, {"sites_apart_Å": 4.33, "energy_above_the_nearest_pair_eV": {"r2SCAN": 0.23}}, {"sites_apart_Å": 4.41, "energy_above_the_nearest_pair_eV": {"r2SCAN": 0.27}}]}}, "stable_charges_in_HSE06": [2, 0], "charge_transition_levels": [{"transition": "(+2/0)", "above_valence_band_eV": {"HSE06": 2.69, "PBE0": 3.09, "r2SCAN": 1.7, "r2SCAN_in_the_large_cell": 1.75}, "below_conduction_band_in_HSE06_eV": 1.05}], "levels_of_metastable_charges_between": [{"transition": "(+2/+1)", "above_valence_band_eV": {"HSE06": 2.85, "r2SCAN": 1.8}, "below_conduction_band_in_HSE06_eV": 0.89}, {"transition": "(+1/0)", "above_valence_band_eV": {"HSE06": 2.53, "r2SCAN": 1.61}, "below_conduction_band_in_HSE06_eV": 1.21}], "parts_alone": {"Si_Ge": {"stable_charges_in_HSE06": [0], "charge_transition_levels": []}, "v_O": {"stable_charges_in_HSE06": [2, 0], "charge_transition_levels": [{"transition": "(+2/0)", "above_valence_band_eV": {"HSE06": 2.63, "PBE0": 3.02, "r2SCAN": 1.64, "r2SCAN_in_the_large_cell": 1.67}, "below_conduction_band_in_HSE06_eV": 1.11}], "levels_of_metastable_charges_between": [{"transition": "(+2/+1)", "above_valence_band_eV": {"HSE06": 2.74, "PBE0": 3.14, "r2SCAN": 1.69, "r2SCAN_in_the_large_cell": 1.75}, "below_conduction_band_in_HSE06_eV": 1.0}, {"transition": "(+1/0)", "above_valence_band_eV": {"HSE06": 2.52, "PBE0": 2.9, "r2SCAN": 1.58, "r2SCAN_in_the_large_cell": 1.6}, "below_conduction_band_in_HSE06_eV": 1.22}]}}, "states": [{"method": "HSE06", "charge": 2, "stable_for_fermi_levels_eV": [0.0, 2.69], "net_spin_μB": 0, "structure": "One Si lies 0.30 Å from a 6-fold site of Ge, with 5 O at 1.65 to 1.76 Å. A 3-fold site of O is empty, 2.20 Å from the Si.", "energy_eV": {"HSE06": 4220.786}, "of_which_Kumagai_Oba_correction_eV": 0.295, "nearest_atoms": ["Si 0.78 0.78 0.00", "O 1.95 1.95 0.00", "O -0.27 1.35 -1.30", "O -0.27 1.35 1.30", "O 1.35 -0.27 1.30", "O 1.35 -0.27 -1.30", "Ge -1.75 -1.75 1.59", "Ge -1.75 -1.75 -1.59", "O -2.35 -2.35 0.00", "O -2.92 -0.30 1.43", "O -2.92 -0.30 -1.43", "O -0.30 -2.92 1.43", "O -0.30 -2.92 -1.43"], "next_state_found": {"method": "HSE06", "higher_by_eV": {"HSE06": 0.09}, "net_spin_μB": 0, "structure": "One Si lies on a 6-fold site of Ge, with 5 O at 1.66 to 1.82 Å. A 3-fold site of O is empty, 2.12 Å from the Si."}}, {"method": "HSE06", "charge": 1, "stable_for_fermi_levels_eV": null, "net_spin_μB": 1, "structure": "One Si lies on a 6-fold site of Ge, with 5 O at 1.67 to 1.76 Å. A 3-fold site of O is empty, 2.19 Å from the Si. Its largest moments, in μB, are 0.23 on Ge, 0.23 on Ge and 0.11 on O.", "energy_eV": {"HSE06": 4223.637}, "of_which_Kumagai_Oba_correction_eV": 0.031}, {"method": "HSE06", "charge": 0, "stable_for_fermi_levels_eV": [2.69, 3.74], "net_spin_μB": 0, "structure": "One Si lies on a 6-fold site of Ge, with 5 O at 1.67 to 1.76 Å. A 3-fold site of O is empty, 2.18 Å from the Si.", "energy_eV": {"HSE06": 4226.17}, "of_which_Kumagai_Oba_correction_eV": 0, "nearest_atoms": ["Si 0.77 0.77 0.00", "O 1.95 1.95 0.00", "Ge -1.59 -1.59 1.31", "Ge -1.59 -1.59 -1.31", "O 1.38 -0.25 1.30", "O -0.25 1.38 -1.30", "O -0.25 1.38 1.30", "O 1.38 -0.25 -1.30", "O -2.57 -2.57 0.00"]}], "search": {"charges_tried": [-2, -1, 0, 1, 2], "r2SCAN_relaxations_in_the_small_cell": 224, "r2SCAN_relaxations_in_the_main_cell": 23, "HSE06_relaxations": 4}, "host_crystal": {"lattice": "relaxed in r²SCAN", "primitive_cell_Å": ["0.0000 0.0000 2.8698", "4.4105 0.0000 0.0000", "0.0000 4.4105 0.0000"], "atoms_Å": ["Ge 0.0000 0.0000 0.0000", "Ge 2.2052 2.2052 1.4349", "O 1.3496 1.3496 0.0000", "O 3.0609 3.0609 0.0000", "O 0.8556 3.5549 1.4349", "O 3.5549 0.8556 1.4349"], "static_permittivity_in_r2SCAN_xx_yy_zz": [14.1, 14.1, 10.4], "supercells": {"small": {"atoms": 84, "nearest_image_Å": 9.7}, "main": {"atoms": 144, "nearest_image_Å": 12.3, "matrix": [[3, 0, 2], [-3, 2, 0], [-3, 0, 2]], "k_point": [0.23, -0.23, 0.25]}, "large": {"atoms": 360, "nearest_image_Å": 16.4}}}, "run_times": ["search of many r²SCAN relaxations, four at a time, in the small cell, 9 runs (83 to 84 atoms): 697 to 1,173 s each on 16 vCPUs (AMD EPYC, Intel Xeon).", "r²SCAN relaxation, in the main cell, 29 runs: 38 to 146 s each on 8 vCPUs (AMD EPYC, Intel Xeon).", "HSE06 band edges, in the primitive cell (6 atoms): 9 s on 32 vCPUs (AMD EPYC).", "r²SCAN band edges, in the primitive cell, 2 runs (6 atoms): 5 to 11 s each on 32 vCPUs (AMD EPYC).", "HSE06 relaxation, in the main cell, 5 runs: 5 to 9 s each on one H100.", "r²SCAN relaxation, in the large cell, 3 runs: 5 to 7 s each on one H100.", "PBE0 relaxation, in the main cell, 3 runs: 5 to 6 s each on one H100.", "PBE0 band edges, in the primitive cell (6 atoms): 12 s on 32 vCPUs (AMD EPYC)."]}